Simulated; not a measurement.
{"formula": "WMo", "space_group": "P4/nmm", "property": "plasma frequency and Fermi velocity", "method": {"name": "r²SCAN", "program": "The DFT code and BoltzTraP2 26.3.1", "known_error": "In our tests on 28 metals, its plasma frequencies missed the measured ones by 13% in the median and were mostly too high, most of all in the magnets Fe and FeSn, at 1.7 and 2.6 times the measured."}, "notes": ["BoltzTraP2 interpolated the bands from 13500 irreducible k-points. The sums over the Fermi surface are at 300 K, without spin–orbit coupling. The plasma frequency is Drude's, unscreened. All electrons are taken to have one mean free path λ, which isn't calculated. Correlations that make electrons heavier are left out."], "structure": {"origin_choice": 2, "cell": {"a": 3.16, "c": 6.319}, "sites": [["W", "2c", 0.25, 0.25, 0.1259], ["Mo", "2c", 0.25, 0.25, 0.6245]], "relaxed_in": "r²SCAN", "starting_structure": "a calculated one from the Alexandria database"}, "values": {"plasma_frequency_eV": 7.4, "rms_fermi_velocity_1e5_m_per_s": 8.83, "resistivity_times_mean_free_path_1e-16_ohm_m2": 8.58, "lowest_plasma_frequency_eV": 7.39, "highest_plasma_frequency_eV": 7.42, "resistivity_times_mean_free_path_along_best_axis_1e-16_ohm_m2": 8.29, "resistivity_times_mean_free_path_along_worst_axis_1e-16_ohm_m2": 8.74}, "ground_state": {"method": "r²SCAN", "program": "dft", "energy_above_hull_meV_per_atom": 7, "magnetic_order": "none"}, "notes_on_the_results": {"notes": ["The plasma frequency is 7.39 eV in the ab plane and 7.42 along c, with a root mean square of 7.40.", "The resistivity times λ is 8.74 × 10⁻¹⁶ Ω m² in the ab plane and 8.29 along c, with a harmonic mean of 8.58.", "The remaining notes are on the crystal's structure and ground state.", "The crystal lies 7 meV per atom above another structure of this formula, one from OQMD in space group Pm-3m."]}, "run_times": {"this_property": ["r²SCAN single point with band energies, 8 runs (4 atoms, 648 k-points): from 8 s (bands at 320 k-points) to 13 s (bands at 726 k-points) on 4 vCPUs (AMD EPYC), summing to 78 s.", "r²SCAN single point with band energies, 10 runs (4 atoms, 648 k-points): from 8 s (bands at 1,694 k-points) to 14 s (bands at 2,250 k-points) on 16 vCPUs, summing to 97 s.", "BoltzTraP2, band interpolation and Boltzmann transport, 4 runs (4 atoms, 5 bands): from 11 s (288 irreducible k-points) to 47 s (1,903 irreducible k-points) on 4 vCPUs (AMD EPYC), summing to 90 s.", "BoltzTraP2, band interpolation and Boltzmann transport, 2 runs (4 atoms, 5 bands): 2.7 min (5,082 irreducible k-points) and 20 min (13,500 irreducible k-points) on 32 vCPUs.", "Together these used 13 vCPU-hours."]}}